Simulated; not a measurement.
{"formula": "InAlP2", "space_group": "P-4m2", "property": "a dopant's or impurity's charge states, levels and formation energy", "of": {"defect": "As on P's site"}, "series": ["Guests on P's site in InAlP2 (P-4m2)", "As on P's site in different crystals"], "results": {"r²SCAN": {"method": {"name": "r²SCAN supercell at one k-point, searched from several starting structures in PBEsol, corrected for its size, and set against HSE06's band edges, with the energies of the states that are stable or nearly so from a larger supercell of 96 atoms", "program": "VASP 6.6.1 for the supercells and the alignment of the band edges, and our DFT code for the host's permittivities, gap in HSE06 and competing phases, with our own scripts for the search, the relaxations and the size correction", "known_error": "As it's run here, against 16 measured levels of s and p elements on a site (12 in Si or Ge), this method was 0.09 eV off on average, or 7% of the gap (34% at worst), where guessing mid-gap is 31% off. That passed our mark. It gave no value for 2 more. The tests of the method as it's run here weren't blind: the calculation, and our rules for which values count, were refined after results on those cases had been seen, though nothing was fitted to them. Formation energies were checked only for 8 interstitial 3d metals in Si, and were 0.43 eV (16%) from measured ones on average, and mostly too low.", "formation_energies": "They are VASP's, all raised by 0.01 eV, which is our DFT code's difference from it on single points at a charge of 0, each with its own elements. That is because VASP's PAW files here are lighter."}, "values": {"host_band_gap_in_HSE06_eV": 2.27, "stable_charges": [0], "transition_levels": [], "formation_energy_with_fermi_level_at_valence_band_top_eV": {"0": 0.17}, "formation_energy_with_fermi_level_in_mid_gap_eV": 0.17, "growth_for_these_energies": {"favours_the_defect": "most", "chemical_potentials_from_elements_at_0_K_eV": {"As": -0.02, "P": 0.0}, "in_equilibrium_with": ["the phases into which the crystal would decompose, in its place", "solid InP from the Materials Project", "solid InAs from the Materials Project"]}}, "bader_charges": {"method": "Bader's partition of r²SCAN's density in our DFT code, on VASP's structures and spins, in units of e. They are usually much smaller than formal charges.", "by_the_cell's_charge": {"0": {"guest": -1.48, "atom_that_it_replaces": -1.59, "nearest_neighbours": [{"element": "In", "count": 2, "mean_charge": 0.94, "in_the_perfect_crystal": 0.97}, {"element": "Al", "count": 2, "mean_charge": 2.18, "in_the_perfect_crystal": 2.2}]}}}, "second_code": {"method": "Our DFT code repeated the stable states in r²SCAN as single points on VASP's structures and spins, with its own PAW files and its own energies of the elements. It then searched each for a lower electronic state, with the spin free and the atoms held. The structures, the band edges, any change in a larger supercell and any hydrogen-like estimate are taken from the first calculation, so those aren't checked.", "formation_energy_from_the_elements_in_mid_gap": {"VASP_eV": 0.14, "dft_eV": 0.15, "difference_as_percent": 8.0}, "search_by_charge": {"0": "It found no state more than 0.05 eV lower."}}}, "HSE06": {"method": {"name": "HSE06 supercell at one k-point, with the atoms relaxed from where r²SCAN left them after a search in PBEsol, and corrected for its size, with r²SCAN's changes of energy in a larger supercell of 96 atoms", "program": "Our DFT code, after the semilocal runs in VASP 6.6.1, with our own scripts for the search, the relaxations and the size correction", "known_error": "As it's run here, against 18 measured levels of s and p elements on a site (13 in Si or Ge), this method was 0.08 eV off on average, or 9% of the gap (36% at worst), and mostly too high, where guessing mid-gap is 32% off. That passed our mark. The tests of the method as it's run here weren't blind: the calculation, and our rules for which values count, were refined after results on those cases had been seen, though nothing was fitted to them."}, "values": {"host_band_gap_eV": 2.27, "stable_charges": [0], "transition_levels": []}}, "DD-RSH-CAM": {"method": {"name": "DD-RSH-CAM supercell at one k-point, with the atoms relaxed from where r²SCAN left them after a search in PBEsol, and corrected for its size, with r²SCAN's changes of energy in a larger supercell of 96 atoms", "program": "Our DFT code, after the semilocal runs in VASP 6.6.1, with our own scripts for the search, the relaxations and the size correction", "known_error": "As it's run here, against 16 measured levels of s and p elements on a site (13 in Si or Ge), this method was 0.10 eV off on average, or 10% of the gap (42% at worst), and mostly too high, where guessing mid-gap is 31% off. That passed our mark. It gave no value for 2 more. The tests of the method as it's run here weren't blind: the calculation, and our rules for which values count, were refined after results on those cases had been seen, though nothing was fitted to them."}, "values": {"host_band_gap_eV": 2.38, "stable_charges": [0], "transition_levels": []}}}, "formation_energy_from_the_elements_in_mid_gap": {"about": "The guest comes from its element at 0 K, and any atom that it replaces returns to its own, so no compound limits their chemical potentials. The Fermi level is in the middle of HSE06's gap, and each method has its own lowest charge there. The elements have r²SCAN's structures and magnetic orders in each method, but for weak moments and moves worth under 0.05 eV, and any change that r²SCAN found in a larger supercell is added in each. Unless it's noted otherwise, the r²SCAN and rev-vdW-DF2 values are VASP's, shifted by our DFT code's difference from it on single points in r²SCAN. The HSE06 value comes from the same code and supercells as its levels, with no dispersion forces. The rev-vdW-DF2 value comes from single points in VASP on r²SCAN's structures and spins, at each charge within 0.5 eV of the lowest in r²SCAN. HSE06's and rev-vdW-DF2's formation energies haven't been checked against measurements.", "r²SCAN": {"program": "VASP, shifted towards our DFT code", "charge": 0, "energy_eV": 0.15}, "HSE06": {"program": "our DFT code", "charge": 0, "energy_eV": 0.14, "by_charge_with_fermi_level_at_valence_band_top_eV": {"0": 0.14}}, "rev-vdW-DF2": {"program": "VASP, shifted towards our DFT code", "charge": 0, "energy_eV": 0.18}, "agreement": {"on_the_sign": "they agree", "spread_eV": 0.04, "spread_as_percent_of_the_mean_size": 26}}, "explaining_quantities": {"about": "These are for the first supercell, and the charges that came out stable, except those whose energy is only an estimate. Each functional relaxes from the last one's structure, and stops once it's predicted to gain under 8 meV more (16 in r²SCAN, after its first step), so distances may be a few hundredths of an Å off its own minimum, or still the last one's. One k-point can split bonds that should be equal, by as much as 6% for a soft centre in a narrow gap, and so a splitting of that size doesn't show a real distortion. A guest's move off its site may be false too. Orbitals are Kohn–Sham ones at the supercell's one k-point, which misses the band edges, and count from that functional's own valence-band top with no correction for the cell's charge, so they aren't transition levels. The nearest atoms needn't all be bonded.", "host_band_edges_on_r²SCAN's_structure_with_the_mean_potentials_aligned": {"r²SCAN": {"valence_band_top_eV": 0.0, "conduction_band_bottom_eV": 1.92}, "HSE06": {"valence_band_top_eV": -0.27, "conduction_band_bottom_eV": 2.0}}, "host_static_permittivity_in_r²SCAN_principal_values": [10.9, 10.9, 11.0], "r²SCAN": {"moments_and_shares": "within VASP's atomic spheres", "nearest_atoms_of_the_replaced_atom_Å": {"Al": [2.39, 2.39], "In": [2.54, 2.54]}, "by_charge": {"0": {"no_atom_moved_in_this_functional": true, "nearest_atoms_Å": {"Al": [2.46, 2.46], "In": [2.59, 2.59]}, "guest_off_its_site_Å": 0.0, "largest_move_of_a_host_atom_Å": 0.07, "the_cell's_moment_μB": 0, "highest_filled_orbital": {"eV": -0.33, "percent_on_the_guest": 15}, "lowest_empty_orbital": {"eV": 2.16, "percent_on_the_guest": 2}}}}, "HSE06": {"moments_and_shares": "Hirshfeld's and Voronoi's, in our DFT code", "nearest_atoms_of_the_replaced_atom_Å": {"Al": [2.39, 2.39], "In": [2.54, 2.54]}, "by_charge": {"0": {"no_atom_moved_in_this_functional": true, "nearest_atoms_Å": {"Al": [2.46, 2.46], "In": [2.59, 2.59]}, "guest_off_its_site_Å": 0.0, "largest_move_of_a_host_atom_Å": 0.07, "the_cell's_moment_μB": 0, "highest_filled_orbital": {"eV": -0.35, "percent_on_the_guest": 14}, "lowest_empty_orbital": {"eV": 2.54, "percent_on_the_guest": 1}}}}, "DD-RSH-CAM": {"moments_and_shares": "Hirshfeld's and Voronoi's, in our DFT code", "nearest_atoms_of_the_replaced_atom_Å": {"Al": [2.39, 2.39], "In": [2.54, 2.54]}, "by_charge": {"0": {"no_atom_moved_in_this_functional": true, "nearest_atoms_Å": {"Al": [2.46, 2.46], "In": [2.59, 2.59]}, "guest_off_its_site_Å": 0.0, "largest_move_of_a_host_atom_Å": 0.07, "the_cell's_moment_μB": 0, "highest_filled_orbital": {"eV": -0.35, "percent_on_the_guest": 14}, "lowest_empty_orbital": {"eV": 2.66, "percent_on_the_guest": 1}}}}}, "structure": {"host": {"relaxed_in": "r²SCAN", "relaxed_by": "our DFT code", "cell": {"a": 4.016, "c": 5.694}, "sites": [["In", "1a", 0, 0, 0], ["Al", "1c", 0.5, 0.5, 0.5], ["P", "2g", 0, 0.5, 0.2724]], "starting_structure": "a calculated one, made by putting other elements into a structure from the Materials Project or the Crystallography Open Database and relaxing it with the learned potential PET-OMat"}, "defect_in_r²SCAN": {"supercell_vectors_Å": [[-4.016, -8.033, -5.694], [4.016, -8.033, 5.694], [-8.033, 4.016, 5.694]], "the_16_nearest_atoms_from_the_guest_by_charge_Å": {"0": [["Al", 2.07, 0.0, 1.33], ["Al", -2.07, 0.0, 1.33], ["In", 0.0, -2.04, -1.59], ["In", 0.0, 2.05, -1.59], ["P", 2.02, -2.01, 2.6], ["P", -2.02, 2.02, 2.6], ["P", -2.02, -2.01, 2.61], ["P", 2.02, 2.02, 2.6], ["P", 0.0, -4.02, 0.0], ["P", -0.01, 4.02, 0.0], ["P", -4.04, 0.0, -0.01], ["P", 4.04, 0.0, 0.0], ["P", 2.02, -2.01, -3.11], ["P", -2.02, 2.01, -3.11], ["P", 2.02, 2.01, -3.11], ["P", -2.02, -2.02, -3.11]]}}}, "notes": {"on all the methods": ["Charges from +2 to −2 were calculated, in a supercell of 48 atoms whose images lie 10.6 Å apart. There, at one mean-value k-point, away from Γ, VASP relaxed 30 defect structures with PBEsol, and then, with r²SCAN, the best at each charge that the defect held. A relaxation stops, often at its first step in the second functional, once it is predicted to gain under 4 meV more in the first or 8 meV in the second (16 after its first step), and that gain is counted. One that runs out of steps may have up to 50 meV left. The size correction (after Kumagai and Oba) uses a static permittivity of 10.9 to 11.0 by axis. Of the structures in PBEsol, 8 began from random distortions, at charges of +1 and 0. Where PBEsol left other forms near the best there, the lowest few were relaxed in r²SCAN too. Last, two in PBEsol began from the best structure of a nearby charge. That stage found no clearly lower state that is counted.", "At a charge of 0, it has 2 Al at 2.46 Å and 2 In at 2.59 Å, where P had 2 Al at 2.39 Å and 2 In at 2.54 Å.", "An electron that might trap itself beside it wasn't sought.", "Only the nearest neighbours are listed, so longer bonds may be left out.", "Every value leaves out spin–orbit coupling, which in r²SCAN narrows the host's gap by 0.05 eV (3%).", "The host was relaxed with its symmetry kept. On a coarser k-mesh that both codes took, VASP's gap with the supercell's PAW files differs from our DFT code's in HSE06 by +0.003 eV (+0.1%), and in DD-RSH-CAM by +0.011 eV (+0.5%).", "DD-RSH-CAM's share of exact exchange comes from the electronic permittivity in r²SCAN, and wasn't made self-consistent. Fitted to the screening in the random-phase approximation on r²SCAN's bands, its inverse range is 1.22 Å⁻¹.", "The search can still miss a lower structure. In 91 settled defects of a random sample, twelve further random starting structures at each charge that they held lowered the least energy at some Fermi level by over 0.1 eV in 11, in r²SCAN's first supercell. The median of those falls was 0.4 eV (17% of the gap), and the largest 1.9 eV. Counting unstable charges too, 27 of 424 states fell by over 0.1 eV. This record's values include no such further random structures.", "To scale any error here, 0.1 eV is 4.4% of this crystal's gap in HSE06. The tests and other runs of ours that the methods' notes cite mostly used earlier builds of the programs."], "on r²SCAN": ["Aligned by the mean electrostatic potential, HSE06's valence-band top lies 0.27 eV below r²SCAN's, and its conduction-band bottom 0.08 eV above r²SCAN's, whose gap is 1.92 eV with the supercell's settings. Unless it is said below, a deep level stays put while those edges move, so its depth changes by that edge's shift.", "With r²SCAN, VASP also relaxed the states that are stable or nearly so in a larger supercell, of 96 atoms whose images lie 13.9 Å apart, and corrected them likewise. That changed their energies by −0.01 eV at 0. The results include those changes, while the structures are the first cell's. Any other charge takes the change of the nearest one that was repeated. Counting from the valence-band top, the first cell alone gave no level in the gap.", "The defect is neutral at every Fermi level, with no level in the gap. No positive state was found to be stable in the gap (though the crossing (+1/0) lies only 0.40 eV inside the valence band).", "These energies put the crystal 14 meV per atom above its competing phases of other formulas, which is within the functional's error, so it is taken as level with them, which narrows the chemical potentials' range or fixes them.", "With the Fermi level at the valence-band top, the formation energy is 1.37 eV at a charge of +2. By these runs that charge is never stable, and in a larger cell the defect may not keep it.", "At a charge of +1, where it isn't stable, the last carriers may be the band's own, which only so small a cell holds near the defect.", "The chemical potentials rest on energies at 0 K in r²SCAN, by our DFT code, of the elements, the host and any competing phases, each relaxed within its symmetry and searched for lower magnetic states in small cells. Those phases were picked from lists of known and predicted crystals by earlier calculations and learned potentials' estimates, so one may have been missed. Unmeasured cells that seem to be only the host with a little of the guest weren't counted.", "The formation energy depends only on the difference between the two chemical potentials, and other pairs may give the same."], "on HSE06": ["Our DFT code then relaxed the perfect cell and three of the defect's structures in HSE06, on the same lattice. The perfect cell's atoms hardly moved. The valence-band top and the gap of 2.27 eV are HSE06's by our DFT code for the crystal's own cell, whose atoms were relaxed likewise, but on a k-mesh and with its symmetry kept. That hardly changed the gap.", "At each structure's end our DFT code searched for a lower electronic state, with the net spin free. The atoms were held in that search, so it can miss a state that is lower only once they have moved. For the states that count it found none more than 0.03 eV lower.", "With r²SCAN, VASP also relaxed the states that are stable or nearly so in a larger supercell, of 96 atoms whose images lie 13.9 Å apart, and corrected them likewise. That changed their energies by −0.01 eV at 0. HSE06 wasn't run in that cell, and its energies at those charges are given the same changes. Any other charge takes the change of the nearest one that was repeated.", "The defect is neutral at every Fermi level, with no level found in the gap. No positive state was found to be stable in the gap (though the crossing (+1/0) lies only 0.28 eV inside the valence band). No negative state was found to be stable in the gap.", "Counting from the valence-band top, the study from r²SCAN's energies, in the same gap, has no level in the gap.", "The defect's own relaxation in HSE06 gained 0.02 eV at +2, 0.02 eV at +1 and 0.00 eV at 0."], "on DD-RSH-CAM": ["Our DFT code then relaxed the perfect cell and three of the defect's structures in DD-RSH-CAM, on the same lattice. The perfect cell's atoms moved by up to 0.01 Å, which gained 0.00 eV, and the defect's structures were given the same moves beforehand. The valence-band top and the gap of 2.38 eV are DD-RSH-CAM's by our DFT code for the crystal's own cell, whose atoms were relaxed likewise, but on a k-mesh and with its symmetry kept. That hardly changed the gap. DD-RSH-CAM's share of exact exchange falls from 100% at short range to 12% at long range, which is the inverse of the crystal's electronic permittivity, and is half way between at 0.4 Å.", "At each structure's end our DFT code searched for a lower electronic state, with the net spin free. The atoms were held in that search, so it can miss a state that is lower only once they have moved. For the states that count it found none more than 0.03 eV lower.", "With r²SCAN, VASP also relaxed the states that are stable or nearly so in a larger supercell, of 96 atoms whose images lie 13.9 Å apart, and corrected them likewise. That changed their energies by −0.01 eV at 0. DD-RSH-CAM wasn't run in that cell, and its energies at those charges are given the same changes. Any other charge takes the change of the nearest one that was repeated.", "The defect is neutral at every Fermi level, with no level found in the gap. No positive state was found to be stable in the gap (though the crossing (+1/0) lies only 0.17 eV inside the valence band). No negative state was found to be stable in the gap.", "Counting from the valence-band top, the study from r²SCAN's energies, in HSE06's gap of 2.3 eV, has no level in the gap.", "The defect's own relaxation in DD-RSH-CAM gained 0.01 eV at +2, 0.02 eV at +1 and 0.00 eV at 0."]}, "run_times": ["HSE06 single point, with a search for lower states, in our DFT code (48 atoms): 66 s on 8 vCPUs (AMD EPYC).", "HSE06 relaxation, with a search for lower states, in our DFT code, 4 runs (48 atoms): 31 to 432 s each on 8 vCPUs (AMD EPYC, Intel Xeon).", "HSE06 band edges of the host in our DFT code (4 atoms): 3 s on 16 vCPUs (AMD EPYC).", "HSE06 relaxation of the host's own cell in our DFT code (4 atoms): 10 s on 8 vCPUs (Intel Xeon).", "HSE06 band edges of the host in our DFT code (4 atoms): 5 s on 8 vCPUs (AMD EPYC).", "DD-RSH-CAM single point, with a search for lower states, in our DFT code (48 atoms): 85 s on 8 vCPUs (AMD EPYC).", "DD-RSH-CAM relaxation, with a search for lower states, in our DFT code, 4 runs (48 atoms): 56 to 1,025 s each on 8 vCPUs (AMD EPYC, Intel Xeon).", "DD-RSH-CAM band edges of the host in our DFT code (4 atoms): 5 s on 16 vCPUs (AMD EPYC).", "DD-RSH-CAM relaxation of the host's own cell in our DFT code (4 atoms): 28 s on 8 vCPUs (Intel Xeon).", "DD-RSH-CAM band edges of the host in our DFT code (4 atoms): 12 s on 8 vCPUs (Intel Xeon).", "HSE06 single point of a reference in our DFT code, 2 runs (2 to 4 atoms): 9 to 28 s each on 8 vCPUs (AMD EPYC).", "r²SCAN single point, with a search for lower states, in our DFT code, 2 runs (48 atoms): 38 to 123 s each on 8 vCPUs (AMD EPYC, Intel Xeon).", "r²SCAN single point of a reference in our DFT code, 2 runs (2 to 4 atoms): 3 to 5 s each on 8 vCPUs (AMD EPYC)."]}